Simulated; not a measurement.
{"title": "F₂ replacing H on (*Si)₂(*SiH)SiH, on Si(100)-(2×1), with one H on each dimer atom", "sort": "exchange of an end group", "process": "chemical etching, by neutral molecules or atoms in a vacuum, with no ions, light or solvent", "equation": "(*Si)₂(*SiH)SiH + F₂(g) → (*Si)₂(*SiH)SiF + HF(g)", "notation": "A star marks an atom that is bound to the rest of the solid, a dot a dangling bond, and (g) one molecule or atom in the gas.", "surface": "Si(100)-(2×1), with one H on each dimer atom.", "molecules": ["F₂, fluorine"], "series": [{"series": "A molecule breaks one of a surface atom's bonds (the proton's relay: none; the surface: Si(100)-(2×1), with one H on each dimer atom; the site: 1; the bond: to H; the atom's end groups: H; the atom's bonds to the solid: 3)", "what_changes": "the etchant", "here": "F₂"}, {"series": "A molecule breaks one of a surface atom's bonds (the etchant: F₂; the proton's relay: none; the atom's end groups: H; the atom's bonds to the solid: 3; the kind of bond: an end group's)", "what_changes": "the surface and its site", "here": "Si(100)-(2×1), with one H on each dimer atom; site 1; (*Si)₂(*SiH)SiH; bond to H"}], "method": {"slab": "The slab was cut from the bulk crystal, with 7 atomic layers and an H-capped back. The lowest 2 layers and their H are held. For this record DFT relaxed all but the 32 held atoms of the slab's 80 (Si₅₆H₂₄), in a periodic cell of 10.87 by 10.87 Å at 90° (1.18 nm²) that is 27.5 Å high.", "dft": "Plane-wave PAW DFT, with a cutoff of 570 eV (around which the plane waves fade out), a 2×2 mesh of k-points shifted from Γ by 0.5 and 0.5 of a step, Gaussian smearing of 0.01 eV and a dipole correction. Each gas is one molecule in a box, at the same cutoff. Structures were converged on r²SCAN+rVV10's own forces, to 0.03 eV/Å unless a doubt says otherwise, by our optimiser, in which a learned potential only chooses the next point. Each energy is then a single point with a search for lower electronic states, magnetic ones included. The values in HSE06-D3(BJ), rev-vdW-DF2, RPBE and ωB97M-V are such single points on r²SCAN+rVV10's structures, and not those methods' own minima or saddles. RPBE has no dispersion term, so can put a state that dispersion binds, as it does a large adsorbed molecule, far too high.", "search": "Paths were searched with the potential PET-MAD (PET-MAD-S 1.6, learned from r²SCAN without spin), with D3(BJ) added. From 1 choice of reacting atoms it relaxed 80 poses with the bonds half made, tried to climb from 16 of them to saddles, and drove the bonds from 26 other starts, and found 0 paths. The lowest paths, if any, were then tried in DFT. A lower path, or another reaction altogether, may exist. Any barrier between the gas and the path's start wasn't searched for in DFT. Beside those counts, a second search from 40 new starts, with another learned potential, offered DFT no further path. Paths that begin after some other reaction were refused. That was so for 6 of the first search's tries, so another reaction may come first. The lowest product was also sought by a second search, from new starts. The searches for paths gave DFT none of this step. In a further try DFT led the etchant to the bond along 2 open lines, which PET-MAD had helped to choose. On a line, one of the etchant's atoms was held near points 0.2 Å apart while the rest relaxed roughly, and was then let go. Saddles were sought freely from the humps of any line that ended as asked. Of 2 starts, 1 gave the step's new bonds with no other change, and 1 took the etchant to another atom or bond. The path that is given came from that try.", "clusters": "A value “on a cluster” is the slab's in ωB97M-V, plus the named method's less ωB97M-V's on H10F2Si4, which is cut from each structure around the reacting atoms, with H on its 8 cut bonds. A gas is its own cluster. Those runs are the DFT code's, all-electron and scalar-relativistic, with the functionals in x2c-TZVPPall with added diffuse functions, and with no counterpoise correction. CCSD(T) is on restricted Hartree–Fock orbitals, with a frozen core and frozen natural orbitals, in x2c-TZVPPall, and MP2 adds the step to x2c-QZVPPall with diffuse functions, without extrapolating. Whatever the cluster leaves out, such as most of a molecule's binding by dispersion, stays the hybrid's. As a test of the cut, the change from r²SCAN+rVV10 to ωB97M-V in the reaction energy differs by 0.03 eV between cluster and slab, or 0% of that value.", "zero_point_terms": "They are harmonic, from the vibrations of 9 atoms at and around the reacting bonds, with all the others held."}, "known_errors": ["Where 17 saddles from the same search were set against experiments, mostly for small molecules on silicon and metals, r²SCAN+rVV10's energy from the gas was off by 0.38 eV on average (70% of their mean size), and too low in 16. Against seven measured activation energies of eliminations from silanes, halodisilanes and germanes in the gas, r²SCAN+rVV10 with zero-point terms was off by 0.18 eV on average (8%), and missed our mark on the changes between like reactions (0.28 eV off, or about 100% of their mean size). On those molecules ωB97M-V (7%) and CCSD(T) (5%) met our marks. The highest step of one atom's removal didn't predict the measured activation energies of eight whole etches of Si and SiO₂, and missed our mark. Three of those, all by halogens or their atoms, had a stage for which no path to a stable product was found, and the other five were off by 0.8 eV on average (about 80%).", "In a random 44 steps with a whole barrier, a harder search from another seed moved that by a mean 0.04 eV (3%), and lowered no highest saddle by over 0.05 eV, but in two it found only a barrier 0.3 or 0.5 eV (5 or 48%) higher. Of eight with a partial or stray path, it lowered one by 1.05 eV (75% of those barriers' mean). Of 11 with no barrier, it gave a saddle in one. ", "Energies are electronic ones, extrapolated to no smearing, with no zero-point, thermal or entropy terms and no spin–orbit coupling. They hold for this slab and coverage, and the slab's size wasn't varied for this case."], "doubts": ["In this step both of the molecule's halves form new bonds. A step in which one atom is taken and the rest escapes as a radical wasn't searched, and may be easier.", "This is the flat monohydride, whereas a wafer that was last cleaned in HF is rougher and richer in H."], "reacting_bonds": {"mechanism_searched": "The reacting Si atom gains F, and the H atom from which it parts gains F.", "site_and_mechanism": "directly", "bonds_to_form": ["Si49–F81", "H73–F82"], "bonds_to_break": ["F81–F82", "Si49–H73"]}, "outcome": "No barrier was found along this path. DFT followed it to the reacted state. It starts 0.06 eV below the reactants apart, with the gas's nearest atom 2.6 Å from one of the surface's. The etchant was led in along one line, and was let go 1.4 Å from the atom at which it was aimed. From any point to a later one the energy rose by no more than 0.01 eV. The step's largest rise is from the path's end to the products apart. A free etchant may well be drawn to another atom first. Only one of the molecule's atoms was led. The molecule's second half reaches its atom only as the structure relaxes, on a stretch where no other spin state was tried. It may well land elsewhere, or escape.", "values": [{"quantity": "barrier from the path's start to its end", "definition": "No saddle was found, in r²SCAN+rVV10. The other methods didn't test that.", "eV": {"r²SCAN+rVV10": 0.0}}, {"quantity": "largest rise", "definition": "Each method's own largest rise from one state to a later one, between the reactants and the products, among the states that it calculated. In r²SCAN+rVV10 it's from the path's end to the products apart.", "eV": {"r²SCAN+rVV10": 0.39, "CCSD(T) on a cluster": 0.36, "HSE06-D3(BJ)": 0.33, "rev-vdW-DF2": 0.34, "RPBE": 0.07, "ωB97M-V": 0.38}, "agreement": "The slab's 4 methods with dispersion span 0.06 eV, or 15% of r²SCAN+rVV10's value.", "zero_point_term_to_add_eV": {"r²SCAN+rVV10": -0.07}}, {"quantity": "reaction energy", "definition": "The energy of the products apart less that of the reactants apart. It's negative where the step releases energy. The surface after was relaxed from this path's end, and may not be in its lowest form.", "eV": {"r²SCAN+rVV10": -6.65, "CCSD(T) on a cluster": -6.76, "HSE06-D3(BJ)": -6.67, "rev-vdW-DF2": -6.41, "RPBE": -6.25, "ωB97M-V": -6.72}, "agreement": "The slab's 4 methods with dispersion agree on the sign, and span 0.31 eV, or 5% of r²SCAN+rVV10's value. RPBE, without dispersion, has the same sign as r²SCAN+rVV10.", "zero_point_term_to_add_eV": {"r²SCAN+rVV10": 0.05}}, {"quantity": "reaction energy before anything leaves", "definition": "The energy of the path's end less that of the reactants apart.", "eV": {"r²SCAN+rVV10": -7.04, "CCSD(T) on a cluster": -7.11, "HSE06-D3(BJ)": -6.99, "rev-vdW-DF2": -6.75, "RPBE": -6.32, "ωB97M-V": -7.1}, "agreement": "The slab's 4 methods with dispersion agree on the sign, and span 0.35 eV, or 5% of r²SCAN+rVV10's value. RPBE, without dispersion, has the same sign as r²SCAN+rVV10.", "zero_point_term_to_add_eV": {"r²SCAN+rVV10": 0.12}}, {"quantity": "desorption energy of what leaves", "definition": "The energy of the products apart less that of the path's end. It includes the surface's relaxation afterwards, and no barrier to it was searched for.", "eV": {"r²SCAN+rVV10": 0.39, "CCSD(T) on a cluster": 0.36, "HSE06-D3(BJ)": 0.33, "rev-vdW-DF2": 0.34, "RPBE": 0.07, "ωB97M-V": 0.38}, "agreement": "The slab's 4 methods with dispersion agree on the sign, and span 0.06 eV, or 15% of r²SCAN+rVV10's value. RPBE, without dispersion, has the same sign as r²SCAN+rVV10.", "zero_point_term_to_add_eV": {"r²SCAN+rVV10": -0.07}}], "notes": ["A separate search over sites and conformers found no product of this equation alone that lies more than 0.05 eV below this path's."], "states": {"about": "All of these are r²SCAN+rVV10's, unless a key names another method. An atom's number is its place in the cell, and a bonded neighbour is any atom within about 1.3 times the sum of the covalent radii, which at a saddle can be a mere contact. Energies count from the surface before the step, with any arriving gas far away. Stiff vibrations are the harmonic ones above 1300 cm⁻¹, of the atoms around the reacting bonds alone. Bader's charges are left out where their basins were doubtful, and on a slab with covalent bonds between like atoms, where their signs can mislead. Löwdin's are on another scale, and are too positive by the electrons that their orbitals miss, as their mean shows. A slab's gap and edges are those of the whole thin slab at its k-points, surface states and underside included, so they aren't the material's own. Those points omit Γ, so they can overstate even the slab's gap, and serve only to compare states. Where a molecule has no bound empty level, its LUMO is a state of its box. The dipole is the whole cell's, and is positive where its positive end is on top.", "in_order": [{"state": "the surface before the step", "is": "a minimum", "lengths_Å": {"Si49–H73": 1.49}, "stiff_vibrations_per_cm": [2154, 2161], "bonded_neighbours_Å": {"Si49": "H73 1.49, Si41 2.36, Si48 2.36, Si52 2.41", "H73": "Si49 1.49"}, "loewdin_charges_e": {"Si49": 0.15, "H73": -0.04, "mean of all atoms": 0.04}, "gap_eV": {"r²SCAN+rVV10": 1.69, "HSE06-D3(BJ)": 2.12}, "band_edges_from_the_vacuum_eV": {"r²SCAN+rVV10": {"highest_filled": -5.24, "lowest_empty": -3.56}, "HSE06-D3(BJ)": {"highest_filled": -5.49, "lowest_empty": -3.37}}, "dipole_e_Å": 0.04}, {"state": "the arriving gas", "is": "a molecule of F₂", "lengths_Å": {"F81–F82": 1.4}, "bonded_neighbours_Å": {"F81": "F82 1.40", "F82": "F81 1.40"}, "loewdin_charges_e": {"F81": 0.02, "F82": 0.02, "mean of all atoms": 0.02}, "homo_lumo_gap_eV": {"r²SCAN+rVV10": 4.73, "HSE06-D3(BJ)": 7.19}}, {"state": "the path's start", "is": "no minimum, but the outer end of the line along which the etchant was led", "energy_eV": -0.06, "lengths_Å": {"Si49–F81": 5.36, "H73–F82": 2.6, "F81–F82": 1.41, "Si49–H73": 1.49}}, {"state": "the path's end", "is": "a minimum", "energy_eV": -7.04, "lengths_Å": {"Si49–F81": 1.65, "H73–F82": 0.94, "F81–F82": 2.63, "Si49–H73": 2.81}, "stiff_vibrations_per_cm": [2160, 3778], "bonded_neighbours_Å": {"Si49": "F81 1.65, Si48 2.35, Si41 2.35, Si52 2.41", "H73": "F82 0.94", "F81": "Si49 1.65", "F82": "H73 0.94"}, "loewdin_charges_e": {"Si49": 0.64, "H73": 0.49, "F81": -0.47, "F82": -0.47, "mean of all atoms": 0.04}, "gap_eV": {"r²SCAN+rVV10": 1.64, "HSE06-D3(BJ)": 2.07}, "dipole_e_Å": -0.06}, {"state": "the surface after the step", "is": "a minimum", "lengths_Å": {"Si49–F81": 1.61}, "stiff_vibrations_per_cm": [2160], "bonded_neighbours_Å": {"Si49": "F81 1.61, Si48 2.35, Si41 2.35, Si52 2.41", "F81": "Si49 1.61"}, "loewdin_charges_e": {"Si49": 0.7, "F81": -0.48, "mean of all atoms": 0.04}, "gap_eV": {"r²SCAN+rVV10": 1.65, "HSE06-D3(BJ)": 2.08}, "band_edges_from_the_vacuum_eV": {"r²SCAN+rVV10": {"highest_filled": -5.43, "lowest_empty": -3.78}, "HSE06-D3(BJ)": {"highest_filled": -5.68, "lowest_empty": -3.6}}, "dipole_e_Å": -0.09}, {"state": "the leaving gas", "is": "a molecule of HF", "lengths_Å": {"H73–F82": 0.92}, "stiff_vibrations_per_cm": [4095], "bonded_neighbours_Å": {"H73": "F82 0.92", "F82": "H73 0.92"}, "loewdin_charges_e": {"H73": 0.53, "F82": -0.46, "mean of all atoms": 0.04}, "homo_lumo_gap_eV": {"r²SCAN+rVV10": 9.74, "HSE06-D3(BJ)": 10.74}}]}, "structures": {"about": "Positions in Å of the reacting groups and the atoms that hold them, with the vacuum along +z. The minima and saddles are r²SCAN+rVV10's. The slab is periodic in its plane, so two bonded atoms may be printed a cell apart.", "the path's start": "Si41 4.16 6.72 13.72; Si48 1.43 4.00 13.72; Si49 3.23 4.93 14.93; Si52 4.93 3.22 14.95; H73 2.84 5.31 16.32; F81 3.63 5.66 20.23; F82 3.33 5.47 18.87", "the path's end": "Si41 4.16 6.74 13.72; Si48 1.42 3.99 13.71; Si49 3.24 4.91 14.88; Si52 4.95 3.21 14.94; H73 1.07 5.48 16.57; F81 2.77 5.32 16.40; F82 0.15 5.52 16.38"}, "run_times": ["search for the step's paths with the learned potential PET-MAD and D3(BJ), 2 runs (82 atoms): 1,130 to 2,484 s each on 16 vCPUs (AMD EPYC, Intel Xeon).", "starts for a second search with the learned potential PET-MAD and D3(BJ), 2 runs (82 atoms): 232 to 430 s each on 8 vCPUs (AMD EPYC).", "searches for saddles and their ends with a learned potential, and not DFT, 2 runs (82 atoms): 82 to 169 s each on one shared H100.", "search for the lowest product with the learned potential PET-MAD and D3(BJ) (82 atoms): 135 s on 16 vCPUs (AMD EPYC).", "r²SCAN+rVV10 relaxation, with the learned potential PET-MAD choosing the steps, 8 runs (80 atoms): 23 to 95 s each on 16 vCPUs (AMD EPYC, Intel Xeon).", "r²SCAN+rVV10 single point, with a search for lower electronic states, 12 runs (80 to 82 atoms): 57 to 160 s each on 16 vCPUs (AMD EPYC, Intel Xeon).", "r²SCAN+rVV10 relaxation of a molecule in the DFT code, with the learned potential PET-MAD choosing the steps, 3 runs (2 atoms): 14 to 32 s each on 8 vCPUs (AMD EPYC, Intel Xeon).", "r²SCAN+rVV10 single point of a molecule in the DFT code, with a search for lower electronic states, 3 runs (2 atoms): 18 to 27 s each on 8 vCPUs (AMD EPYC, Intel Xeon).", "first guesses at the step's saddles with the learned potential PET-MAD and D3(BJ) (82 atoms): 342 s on 16 vCPUs (AMD EPYC).", "relaxations with a learned potential, and not DFT (80 atoms): 10 s on one shared H100.", "checks of the proposed structures with the learned potential PET-MAD and D3(BJ) (82 atoms): 21 s on 8 vCPUs (AMD EPYC).", "rev-vdW-DF2 single point of a molecule in the DFT code, with a search for lower electronic states, 3 runs (2 atoms): 8 to 26 s each on 8 vCPUs (AMD EPYC, Intel Xeon).", "RPBE single point of a molecule in the DFT code, with a search for lower electronic states, 3 runs (2 atoms): 5 to 16 s each on 8 vCPUs (AMD EPYC, Intel Xeon).", "HSE06-D3(BJ) single point of a molecule in the DFT code, with a search for lower electronic states, 3 runs (2 atoms): 14 to 36 s each on 8 vCPUs (AMD EPYC, Intel Xeon).", "ωB97M-V single point of a molecule in the DFT code, with a search for lower electronic states, 3 runs (2 atoms): 33 to 77 s each on 8 vCPUs (AMD EPYC, Intel Xeon).", "rev-vdW-DF2 single point, with a search for lower electronic states, 5 runs (80 to 82 atoms): 30 to 58 s each on 16 vCPUs (AMD EPYC).", "RPBE single point, with a search for lower electronic states, 5 runs (80 to 82 atoms): 23 to 44 s each on 16 vCPUs (AMD EPYC).", "HSE06-D3(BJ) single point, with a search for lower electronic states, 5 runs (80 to 82 atoms): 13 to 19 s each on one H200.", "ωB97M-V single point, with a search for lower electronic states, 5 runs (80 to 82 atoms): 29 to 36 s each on one H200.", "r²SCAN+rVV10 force constants by finite differences in the DFT code, 7 runs (80 to 82 atoms): 490 to 881 s each on 16 vCPUs (AMD EPYC 9755, Intel Xeon 6975P-C).", "r²SCAN+rVV10 force constants by finite differences in the DFT code, 3 runs (2 atoms): 20 to 55 s each on 8 vCPUs (AMD EPYC, Intel Xeon).", "r²SCAN+rVV10 search for saddles and their ends in the DFT code, with the learned potential PET-MAD choosing the steps (82 atoms): 458 s on 16 vCPUs (AMD EPYC).", "search for open lines to the bond with the learned potential PET-MAD and D3(BJ) (82 atoms): 606 s on 16 vCPUs (AMD EPYC).", "r²SCAN+rVV10 search for a direct attack in the DFT code, with the learned potential PET-MAD choosing the steps, 2 runs (82 atoms): 366 to 503 s each on 16 vCPUs (AMD EPYC, Intel Xeon).", "rev-vdW-DF2 single points on 2 structures in the DFT code, with a search for lower electronic states (82 atoms): 281 s on 16 vCPUs (Intel Xeon).", "RPBE single points on 2 structures in the DFT code, with a search for lower electronic states (82 atoms): 148 s on 16 vCPUs (Intel Xeon).", "HSE06-D3(BJ) single points on 2 structures in the DFT code, with a search for lower electronic states (82 atoms): 1,007 s on 16 vCPUs (AMD EPYC).", "ωB97M-V single points on 2 structures in the DFT code, with a search for lower electronic states (82 atoms): 2,540 s on 16 vCPUs (Intel Xeon).", "single points of a molecule or a capped cluster in HSE06-D3(BJ), ωB97M-V, r²SCAN+rVV10, in a triple-zeta basis, in the DFT code, 5 runs (2 to 16 atoms): 3 to 11 s each on 8 vCPUs (AMD EPYC).", "CCSD(T) of a molecule or a capped cluster in a triple-zeta basis, with MP2 in a quadruple-zeta one, in the DFT code, 4 runs (2 to 14 atoms): 3 to 68 s each on 8 vCPUs (AMD EPYC).", "CCSD(T) of a molecule or a capped cluster in a triple-zeta basis, with MP2 in a quadruple-zeta one, in the DFT code (16 atoms): 76 s on 16 vCPUs (Intel Xeon)."]}